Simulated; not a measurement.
{"formula": "Sr3CaPa2N6", "space_group": "C2/m", "property": "Bader charges", "method": {"name": "r²SCAN, with Bader's analysis of the density", "program": "our DFT code", "known_error": "In our tests on over 100 crystals, our DFT code's and VASP's mean charges of an element differed by 0.01 e in the median, and by about 0.3 e at most, in perchlorates, where our DFT code's match a calculation with all the electrons."}, "notes": ["Sites are numbered by element in the order of the structure's list, and are given only where an element's atoms differ by 0.05 e or more.", "A Bader charge is not an oxidation state: in a salt it's usually smaller, and in an alloy it also counts how the atoms share the space.", "Our own script averages the atoms' charges, and gives any maximum of the density on a bond between two like atoms of a non-metal or metalloid to those atoms.", "The values leave out spin–orbit coupling.", "The remaining notes are on the crystal's structure and ground state.", "Few compounds of Pa have been made, so a missing competing phase is likelier than usual.", "The gap in r²SCAN is typically 20 to 30% too narrow, by our tests.", "With spin–orbit coupling a gap in r²SCAN is usually too narrow, so it needn't be nearer the real one than the gap without."], "values": {"mean_charges_e": {"Sr": 1.43, "Ca": 1.46, "Pa": 2.48, "N": -1.79}, "charges_of_unlike_sites_e": {"N1": -1.81, "N2": -1.74, "N3": -1.81}, "mean_basin_volumes_Å3": {"Sr": 17.5, "Ca": 12.5, "Pa": 17.2, "N": 17.0}}, "structure": {"cell": {"a": 15.661, "b": 3.642, "c": 7.311, "beta": 104.75}, "sites": [["Sr", "2a", 0, 0, 0], ["Sr", "4i", 0.3384, 0, 0.6659], ["Ca", "2c", 0, 0, 0.5], ["Pa", "4i", 0.3359, 0, 0.1751], ["N", "4i", 0.1675, 0, 0.6204], ["N", "4i", 0.1809, 0, 0.0547], ["N", "4i", 0.4786, 0, 0.2442]], "relaxed_in": "r²SCAN", "starting_structure": "a calculated one from the Alexandria database"}, "ground_state": {"method": "r²SCAN", "program": "our DFT code", "energy_above_hull_meV_per_atom": 29, "magnetic_order": "none"}, "run_times": {"this_property": ["Our DFT code, r²SCAN single point with Bader charges (12 atoms, 200 k-points): 54 s on 4 vCPUs (Intel Xeon)."]}}